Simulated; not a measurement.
{"formula": "HoCuS2", "space_group": "Pnma", "property": "phonon spectrum", "method": {"name": "harmonic phonons by finite displacements in r²SCAN", "program": "Our DFT code for the forces and phonopy 4.13 for the interpolation, with our own scripts for the force constants and sums", "known_error": "In our tests of r²SCAN on insulators without moments, the highest optical frequency at Γ, without any longitudinal shift, was typically 1.3% from the measured one (91 crystals) and the entropy at 298 K 1.2% (62), with nine in ten within about 6 and 4%, but one soft polar mode was 30% too low."}, "notes": ["The force constants are from frozen waves at 8 distinct wavevectors, on a superlattice that is at least 7 Å across.", "The LO–TO splitting is from Born charges and ε∞ found by perturbation theory in our DFT code with r²SCAN.", "The optical frequencies at Γ are without the shift of the longitudinal modes.", "On a superlattice under 10 Å across the displacements may be off by 5% or more, since it has few of the long waves on which they rest.", "The sums over the modes are given whether or not the crystal survives to each temperature, and leave out anharmonicity and thermal expansion.", "The sums also lack the part of the 4f electrons that are held in the core.", "An instability between the calculated wavevectors could be missed, as could a weak one to a uniform strain.", "The Debye temperature is that of a Debye spectrum with the same mean frequency, and can lie far from the usual one, which rests on the sound waves.", "The dispersion's lines are in the reciprocal axes of the conventional cell, and run from Γ up to the wave that doubles the primitive cell. A point with * is interpolated, which is least sure for the lowest branches, and can make a real mode imaginary. At ζ = 0 the longitudinal modes have their shift for that direction. On a superlattice under 10 Å across, a low mode with * can be off by half or more, as one was in our test of HfVGe.", "Wavevectors q are in the reciprocal axes of the conventional cell.", "Our tests of these vibrations against measurement had no crystal with a partly filled 4f shell in the core.", "The remaining notes are on the crystal's structure and ground state.", "Ho is calculated as trivalent, with its 4f electrons held in the core, so their moment and levels are left out. Its PAW file is pslibrary's, regenerated with an added f projector that was set by agreement with VASP.", "r²SCAN puts Cu's and Ag's filled d levels too high, so such a compound's gap is typically 0.6 to 1.1 eV too narrow, and can close."], "structure": {"cell": {"a": 13.345, "b": 3.925, "c": 6.225}, "sites": [["Ho", "4c", 0.1342, 0.25, 0.0009], ["Cu", "4c", 0.4562, 0.25, 0.1225], ["S", "4c", 0.2965, 0.25, 0.258], ["S", "4c", 0.4606, 0.25, 0.7452]], "relaxed_in": "r²SCAN", "starting_structure": "a measured one from the Crystallography Open Database"}, "values": {"has_imaginary_modes": false, "highest_frequency_cm-1": 371, "optical_frequencies_at_gamma_cm-1": [35, 53, 63, 64, 67, 69, 69, 76, 77, 78, 83, 83, 86, 91, 92, 100, 106, 124, 129, 139, 147, 194, 200, 206, 214, 217, 229, 231, 235, 238, 240, 241, 242, 242, 242, 244, 246, 253, 271, 318, 318, 325, 328, 348, 369], "highest_longitudinal_frequency_at_gamma_cm-1": 371, "frequencies_at_zone_boundary_cm-1": {"q = (1/2, 0, 0)": [24, 24, 32, 32, 53, 53, 65, 65, 69, 69, 73, 73, 81, 81, 83, 83, 91, 91, 105, 105, 131, 131, 142, 142, 197, 197, 217, 217, 228, 228, 234, 234, 238, 238, 241, 241, 245, 245, 247, 247, 273, 273, 318, 318, 327, 327, 370, 370], "q = (0, 0, 1/2)": [39, 39, 49, 49, 62, 62, 62, 62, 67, 67, 74, 74, 85, 85, 86, 86, 102, 102, 109, 109, 121, 121, 135, 135, 206, 206, 215, 215, 217, 217, 226, 226, 235, 235, 239, 239, 253, 253, 255, 255, 266, 266, 312, 312, 341, 341, 345, 345], "q = (1/2, 0, 1/2)": [39, 39, 52, 52, 57, 57, 62, 62, 67, 67, 75, 75, 85, 85, 86, 86, 102, 102, 109, 109, 122, 122, 134, 134, 206, 206, 216, 216, 216, 216, 225, 225, 235, 235, 241, 241, 252, 252, 253, 253, 268, 268, 312, 312, 342, 342, 343, 343], "q = (0, 1/2, 1/2)": [64, 64, 67, 67, 71, 71, 73, 73, 85, 85, 85, 85, 88, 88, 89, 89, 95, 95, 107, 107, 139, 139, 151, 151, 215, 215, 217, 217, 232, 232, 234, 234, 246, 246, 251, 251, 274, 274, 281, 281, 294, 294, 304, 304, 325, 325, 331, 331], "q = (1/2, 1/2, 1/2)": [67, 67, 67, 67, 71, 71, 71, 71, 85, 85, 85, 85, 88, 88, 88, 88, 100, 100, 100, 100, 146, 146, 146, 146, 217, 217, 217, 217, 233, 233, 233, 233, 248, 248, 248, 248, 278, 278, 278, 278, 298, 298, 298, 298, 328, 328, 328, 328], "q = (0, 1/2, 0)": [68, 68, 68, 68, 69, 69, 75, 75, 79, 79, 83, 83, 86, 86, 88, 88, 102, 102, 111, 111, 139, 139, 149, 149, 215, 215, 224, 224, 234, 234, 235, 235, 257, 257, 263, 263, 271, 271, 278, 278, 295, 295, 301, 301, 325, 325, 330, 330], "q = (1/2, 1/2, 0)": [68, 68, 68, 68, 72, 72, 72, 72, 81, 81, 81, 81, 87, 87, 87, 87, 106, 106, 106, 106, 144, 144, 144, 144, 219, 219, 219, 219, 235, 235, 235, 235, 259, 259, 259, 259, 275, 275, 275, 275, 298, 298, 298, 298, 328, 328, 328, 328]}, "dispersion_cm-1": {"(ζ, 0, 0)": {"ζ = 0": [0, 0, 0, 35, 53, 63, 64, 67, 69, 69, 76, 77, 78, 83, 83, 86, 92, 97, 100, 106, 124, 129, 139, 148, 194, 200, 214, 217, 229, 231, 233, 235, 238, 240, 241, 242, 242, 244, 246, 249, 271, 274, 318, 318, 325, 328, 369, 371], "ζ = 1/4*": [13, 17, 27, 32, 46, 64, 67, 68, 69, 69, 72, 76, 79, 83, 83, 84, 91, 93, 100, 110, 124, 135, 137, 147, 195, 199, 215, 217, 228, 231, 232, 237, 237, 240, 240, 242, 244, 245, 246, 249, 272, 274, 318, 318, 326, 328, 370, 371], "ζ = 1/2": [24, 24, 32, 32, 53, 53, 65, 65, 69, 69, 73, 73, 81, 81, 83, 83, 91, 91, 105, 105, 131, 131, 142, 142, 197, 197, 217, 217, 228, 228, 234, 234, 238, 238, 241, 241, 245, 245, 247, 247, 273, 273, 318, 318, 327, 327, 370, 370]}, "(0, ζ, 0)": {"ζ = 0": [0, 0, 0, 35, 53, 63, 63, 67, 69, 69, 76, 77, 78, 83, 83, 86, 91, 92, 100, 106, 124, 129, 139, 147, 200, 206, 214, 217, 229, 231, 235, 238, 239, 240, 241, 242, 242, 244, 246, 253, 271, 289, 318, 318, 325, 328, 348, 369], "ζ = 1/4*": [41, 47, 60, 66, 69, 71, 74, 74, 74, 77, 78, 79, 87, 89, 89, 91, 98, 108, 113, 116, 127, 127, 128, 136, 211, 212, 221, 222, 231, 233, 234, 242, 246, 248, 252, 252, 256, 257, 260, 271, 284, 289, 310, 311, 324, 327, 336, 345], "ζ = 1/2": [68, 68, 68, 68, 69, 69, 75, 75, 79, 79, 83, 83, 86, 86, 88, 88, 102, 102, 111, 111, 139, 139, 149, 149, 215, 215, 224, 224, 234, 234, 235, 235, 257, 257, 263, 263, 271, 271, 278, 278, 295, 295, 301, 301, 325, 325, 330, 330]}, "(0, 0, ζ)": {"ζ = 0": [0, 0, 0, 35, 53, 63, 63, 67, 69, 69, 77, 78, 78, 83, 83, 86, 91, 92, 102, 106, 125, 129, 139, 147, 194, 200, 206, 214, 229, 231, 235, 236, 238, 241, 242, 242, 242, 244, 246, 253, 253, 289, 318, 318, 325, 344, 348, 369], "ζ = 1/4*": [25, 35, 38, 43, 61, 61, 63, 65, 67, 69, 69, 74, 82, 84, 85, 85, 93, 97, 102, 115, 118, 125, 140, 141, 200, 205, 207, 210, 225, 229, 231, 231, 234, 238, 238, 242, 250, 251, 252, 253, 254, 278, 315, 316, 335, 342, 346, 357], "ζ = 1/2": [39, 39, 49, 49, 62, 62, 62, 62, 67, 67, 74, 74, 85, 85, 86, 86, 102, 102, 109, 109, 121, 121, 135, 135, 206, 206, 215, 215, 217, 217, 226, 226, 235, 235, 239, 239, 253, 253, 255, 255, 266, 266, 312, 312, 341, 341, 345, 345]}}, "density_of_states": {"bin_width_cm-1": 20, "percent_of_modes": [0, 1, 4, 16, 14, 7, 6, 2, 0, 0, 6, 12, 11, 6, 3, 4, 6, 2, 0]}, "mean_frequency_cm-1": 176, "mean_frequency_by_element_cm-1": {"Ho": 104, "Cu": 102, "S": 249}, "debye_temperature_of_the_mean_frequency_K": 338, "widest_gap_cm-1": 43, "branch_groups": [{"branches": 24, "range_cm-1": [0, 151], "kinetic_energy_percent": {"Ho": 46, "Cu": 45}}, {"branches": 20, "range_cm-1": [194, 318], "kinetic_energy_percent": {"S": 90}}, {"branches": 4, "range_cm-1": [324, 371], "kinetic_energy_percent": {"S": 95}}], "zero_point_energy_meV_per_atom": 32.8, "vibrational_free_energy_meV_per_atom": {"50 K": 32, "100 K": 28, "200 K": 8, "298 K": -23, "600 K": -159, "1000 K": -399}, "vibrational_entropy_J_per_K_mol_atoms": {"50 K": 4.5, "100 K": 12.5, "200 K": 25.4, "298 K": 34.3, "600 K": 51.0, "1000 K": 63.6}, "isochoric_heat_capacity_J_per_K_mol_atoms": {"50 K": 8.0, "100 K": 15.2, "200 K": 21.3, "298 K": 23.2, "600 K": 24.5, "1000 K": 24.8}, "isochoric_specific_heat_at_298_K_J_per_g_K": 0.317, "mean_on_site_force_constant_N_per_m": {"Ho": 134, "Cu": 49, "S": 126}, "rms_displacement_along_one_axis_at_298_K_Å": {"Ho": 0.089, "Cu": 0.13, "S": 0.091}, "rms_displacement_along_one_axis_at_0_K_Å": {"Ho": 0.035, "Cu": 0.055, "S": 0.05}, "rms_displacement_by_axis_at_298_K_Å": {"Ho": {"a": 0.088, "b": 0.083, "c": 0.094}, "Cu": {"a": 0.133, "b": 0.138, "c": 0.117}, "S": {"a": 0.093, "b": 0.089, "c": 0.093}}}, "ground_state": {"method": "r²SCAN", "program": "our DFT code", "energy_above_hull_meV_per_atom": 0, "magnetic_order_without_4f_moments": "none"}, "notes_on_the_results": {"notes": ["The zone's boundary is listed only where a wave doubles the cell. The softest mode there has 56% of its kinetic energy on Ho, 24% on Cu and 20% on S, and moves the atoms mostly along b."]}, "run_times": {"this_property": ["Our DFT code, r²SCAN single point (16 atoms, 96 k-points): 34 s on 4 vCPUs (AMD EPYC).", "Our DFT code, r²SCAN single point, 64 runs: from 15 s (16 atoms, 96 k-points) to 76 s (32 atoms, 48 k-points) on 16 vCPUs (AMD EPYC), summing to 41 min.", "Our DFT code, r²SCAN DFPT permittivity and Born charges with their ground state (16 atoms, 48 k-points, 384-point k-mesh for the field's response in a reduced basis): 3.8 min on 16 vCPUs (AMD EPYC).", "phonopy, phonon spectrum and thermal properties from given force constants (16 atoms): 3 s on 4 vCPUs (AMD EPYC).", "phonopy, phonon density of states from given force constants (16 atoms): 2 s on 4 vCPUs (AMD EPYC).", "phonopy, phonon dispersion from given force constants (16 atoms): 2 s on 4 vCPUs (AMD EPYC).", "Together these used 12 vCPU-hours."]}}